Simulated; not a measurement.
{"formula": "C6H8CaN2O8S2", "space_group": "P-1", "property": "Bader charges", "method": {"name": "r²SCAN+rVV10, with Bader's analysis of the density", "program": "our DFT code", "known_error": "In our tests on over 100 crystals, our DFT code's and VASP's mean charges of an element differed by 0.01 e in the median, and by about 0.3 e at most, in perchlorates, where our DFT code's match a calculation with all the electrons."}, "notes": ["Sites are numbered by element in the order of the structure's list, and are given only where an element's atoms differ by 0.05 e or more.", "A Bader charge is not an oxidation state: in a salt it's usually smaller, and in an alloy it also counts how the atoms share the space.", "Our own script averages the atoms' charges, and gives any maximum of the density on a bond between two like atoms of a non-metal or metalloid to those atoms.", "The remaining notes are on the crystal's structure and ground state.", "The gap in r²SCAN+rVV10 is typically 20 to 30% too narrow, by our tests."], "structure": {"cell": {"a": 6.984, "b": 7.857, "c": 11.373, "alpha": 93.37, "beta": 100.05, "gamma": 110.93}, "sites": [["Ca", "2i", 0.0666, 0.2164, 0.422], ["C", "2i", 0.0059, 0.5396, 0.9464], ["C", "2i", 0.1647, 0.2247, 0.7172], ["C", "2i", 0.2181, 0.7314, 0.1299], ["C", "2i", 0.3001, 0.3335, 0.8333], ["C", "2i", 0.3645, 0.8868, 0.2219], ["C", "2i", 0.4752, 0.4359, 0.0404], ["O", "2i", 0.0766, 0.0553, 0.7184], ["O", "2i", 0.1527, 0.3143, 0.6299], ["O", "2i", 0.2184, 0.7022, 0.664], ["O", "2i", 0.2376, 0.0062, 0.5031], ["O", "2i", 0.2403, 0.5394, 0.4413], ["O", "2i", 0.2792, 0.2686, 0.2814], ["O", "2i", 0.3944, 0.8544, 0.3298], ["O", "2i", 0.4449, 0.0384, 0.1846], ["N", "2i", 0.1129, 0.5679, 0.1562], ["N", "2i", 0.4261, 0.5065, 0.8434], ["H", "2i", 0.2021, 0.5794, 0.6837], ["H", "2i", 0.2644, 0.6148, 0.5174], ["H", "2i", 0.2657, 0.6236, 0.3811], ["H", "2i", 0.2777, 0.9507, 0.4369], ["H", "2i", 0.3145, 0.1746, 0.2408], ["H", "2i", 0.3427, 0.7908, 0.7208], ["H", "2i", 0.3652, 0.054, 0.5676], ["H", "2i", 0.3865, 0.3825, 0.2709], ["S", "2i", 0.1779, 0.7642, 0.9784], ["S", "2i", 0.296, 0.2298, 0.9639]], "relaxed_in": "r²SCAN+rVV10", "starting_structure": "a calculated one from the Materials Cloud three-dimensional crystals database, as copied in the data set Massive Atomic Diversity"}, "values": {"mean_charges_e": {"Ca": 1.68, "C": 0.87, "O": -1.27, "N": -1.26, "H": 0.63, "S": 0.38}, "charges_of_unlike_sites_e": {"C1": 0.36, "C2": 1.81, "C3": 0.47, "C4": 0.46, "C5": 1.78, "C6": 0.36}, "mean_basin_volumes_Å3": {"Ca": 12.0, "C": 6.9, "O": 17.5, "N": 14.6, "H": 1.9, "S": 23.1}}, "ground_state": {"method": "r²SCAN+rVV10", "program": "our DFT code", "energy_above_hull_meV_per_atom": 143, "magnetic_order": "none"}, "run_times": {"this_property": ["Our DFT code, r²SCAN+rVV10 single point with Bader charges (54 atoms, 80 k-points): 43 s on 16 vCPUs (AMD EPYC)."]}}